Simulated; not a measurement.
{"formula": "NdEr3S6", "space_group": "P2_1/m", "property": "doping limits", "method": {"name": "r²SCAN supercells of the charged native defects, at one k-point, corrected for their size, and set against HSE06's band edges", "program": "VASP 6.6.1, with our DFT code for the band edges and the permittivity, and pydefect 0.10.1 for the correction", "known_error": "Where two crystals' limits differed by 0.75 eV or more, the one with the lower value had reached the higher measured carrier density in 26 of 26 p-type pairs, mostly against three oxides, and 36 of 47 n-type ones, and in wide gaps the limits can be too hopeful by 0.7 eV or more."}, "notes": ["The limits are from vacancies of Nd, Er and S; interstitial Nd, Er and S; the antisites S on Nd, S on Er, Nd on S and Er on S. Of the sites of S, only three were calculated. Net charges are in brackets, with any spin. With its electrons paired, each is taken at its usual charges, or, if it has none, at growing charges of both signs, up to one that is too great for it, and beyond 4 only as far as its ions' full charges lead. Unpaired electrons are tried where one of those states has a level for them. A listed state needn't be the defect's stable one anywhere in the gap, and at a high charge may include carriers that the host traps beside it. The supercell has 60 atoms, and its images lie 11.0 Å apart. There, at one mean-value k-point, away from Γ, VASP relaxed 127 defect structures with PBEsol, and then, with r²SCAN, each defect's best at each charge that it held. A relaxation stops, often at its first step in the second functional, once it is predicted to gain under 4 meV more in the first or 8 meV in the second, and that gain is counted. One that runs out of steps may have up to 50 meV left. The size correction (after Kumagai and Oba) uses a static permittivity of 14.3 to 16.9 by axis.", "A limit is the Fermi level at which the first of these native defects costs nothing, and says nothing of whether a dopant dissolves or is shallow.", "The remaining notes are on the crystal's structure and ground state.", "Nd and Er are calculated as trivalent, with their 4f electrons held in the core, so those moments and levels are left out. Their PAW files are pslibrary's, regenerated with an added f projector that was set by agreement with VASP.", "The gap in r²SCAN is typically 20 to 30% too narrow, by our tests."], "structure": {"cell": {"a": 10.992, "b": 3.952, "c": 11.262, "beta": 108.85}, "sites": [["Nd", "2e", 0.0492, 0.25, 0.1952], ["Er", "2e", 0.1614, 0.25, 0.5868], ["Er", "2e", 0.4412, 0.25, 0.3328], ["Er", "2e", 0.6801, 0.25, 0.0019], ["S", "2e", 0.1186, 0.25, 0.9635], ["S", "2e", 0.3944, 0.25, 0.5584], ["S", "2e", 0.4777, 0.25, 0.1117], ["S", "2e", 0.7343, 0.25, 0.7719], ["S", "2e", 0.8027, 0.25, 0.2513], ["S", "2e", 0.9182, 0.25, 0.5932]], "relaxed_in": "r²SCAN", "starting_structure": "a calculated one from the Materials Project"}, "values": {"host_band_gap_eV": 1.8, "p_type_limit_above_valence_band_eV": -0.11, "n_type_limit_below_conduction_band_eV": -0.83, "growth_for_these_limits": "the best for each doping"}, "ground_state": {"method": "r²SCAN", "program": "our DFT code", "energy_above_hull_meV_per_atom": 0, "magnetic_order_without_4f_moments": "none"}, "notes_on_the_results": {"notes": ["Aligned by the mean electrostatic potential, HSE06's valence-band top lies 0.36 eV below r²SCAN's, and its conduction-band bottom 0.11 eV above r²SCAN's, whose gap is 1.33 eV with the supercell's settings. The 4f electrons of Nd and Er are held in the core, so any band edge, level or trapping that they would bring is left out. The chemical potentials are bounded by the crystal's competing phases, calculated in our DFT code with r²SCAN at 0 K. Any lower form of its own formula is ignored.", "p-type limit: −0.11 eV, counted from the valence-band top into the gap, and so inside the band. Only with the Fermi level there would interstitial Er (3+) cost nothing. By HSE06's edges that is too near the edge to tell whether p-type doping is hindered. This is in the growth that favours p-type doping most, with chemical potentials, counted from the elements at 0 K, of −6.08 eV for Nd, −6.04 eV for Er and 0.00 eV for S, in equilibrium with elemental S and solid NdS₂ from the Materials Project.", "In that growth, with the Fermi level at the valence-band top, the formation energies, in the order in which the donors would pin it, are 0.32 eV for interstitial Er (3+), 0.37 eV for the S vacancy (2+), 1.24 eV for interstitial Nd (3+), 2.40 eV for Er on S (5+), 2.90 eV for Nd on S (5+), 3.82 eV for Nd on S (4+, spin 1/2), 1.01 eV for S on Er (+), 1.41 eV for S on Nd (+), 6.23 eV for Er on S (3+), 6.99 eV for Nd on S (3+, spin 1) and 10.66 eV for Nd on S (+). Interstitial Er (3+) has 6 S at 2.55 to 2.90 Å.", "n-type limit: −0.83 eV, counted from the conduction-band bottom into the gap, and so inside the band. Only with the Fermi level there would the Nd vacancy (3−) cost nothing. This is in the growth that favours n-type doping most, with chemical potentials, counted from the elements at 0 K, of −3.08 eV for Nd, −2.96 eV for Er and −2.04 eV for S, in equilibrium with solid Er₂S₃ (structure by analogy) and solid Nd₄Er₁₁S₂₂ from the Materials Project.", "In that growth, with the Fermi level at the conduction-band bottom, the formation energies, in the order in which the acceptors would pin it, are 2.48 eV for the Nd vacancy (3−), 2.87 eV for the Er vacancy (3−), 5.28 eV for S on Er (3−), 5.64 eV for S on Nd (3−), 3.83 eV for interstitial S (2−), 3.89 eV for the Nd vacancy (2−, spin 1/2), 5.92 eV for S on Nd (2−, spin 1/2), 6.07 eV for S on Er (2−, spin 1/2), 3.84 eV for interstitial S (−, spin 1/2), 6.16 eV for S on Er (−) and 6.21 eV for S on Nd (−). Around the Nd vacancy (3−), its 8 nearest S (at first 2.89 to 3.03 Å away) move about 0.1 Å outwards.", "S on Nd (3+), S on Nd (2+), S on Er (3+) and S on Er (2+) are left out, since each doesn't hold that charge here, and takes electrons from the valence band or from distant atoms. Nd on S (2+), Er on S (+), Er on S (2+), Er on S (4+), the S vacancy (2−), the S vacancy (−), S on Nd (5−), S on Nd (4−), S on Er (5−), S on Er (4−), Nd on S (−) and Er on S (−) are left out, since each doesn't hold that charge here, and gives electrons to the conduction band or to distant atoms. Whether a defect holds a charge was tested only in PBEsol or r²SCAN, so a state that is left out might be held with the Fermi level between r²SCAN's band edge and HSE06's. Both limits lie beyond r²SCAN's own band edges, so such a state could pin the Fermi level sooner. A hole or an electron in a wide orbital that is made of a band's own states is taken to move with that band's edge from r²SCAN to HSE06. The formation energies above include that change, which is 0.22 eV for Nd on S (+) and 0.36 eV for the Nd vacancy (2−, spin 1/2). Far inside a band, a charge state that wasn't calculated can form first. So may one that the defect doesn't hold at the band's edge. Such a limit can therefore be too hopeful, by up to about 1 eV."]}, "run_times": {"this_property": ["Our DFT code, r²SCAN single point (20 atoms, 24 k-points): 19 s on 4 vCPUs (Intel Xeon).", "Our DFT code, HSE06 single point (20 atoms, 48 k-points): 1.9 min on 32 vCPUs (AMD EPYC).", "Our DFT code, r²SCAN single point with band energies (20 atoms, 48 k-points, bands at 4 k-points): 24 s on 4 vCPUs (Intel Xeon).", "Our DFT code, r²SCAN DFPT Γ-point phonons, permittivity and Born charges with their ground state (20 atoms, 48 k-points, 336-point k-mesh for the field's response in a reduced basis): 34 min on 16 vCPUs (Intel Xeon).", "pydefect, finite-size charge corrections, 151 runs: 1 to 3 s each on 4 vCPUs (AMD EPYC), summing to 5.9 min.", "Its runs, timed or not, include those on the perfect crystal, and any on an element, but not those behind its hull of competing phases."]}}